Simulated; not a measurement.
{"formula": "Ag3Al", "space_group": "Imm2", "property": "Bader charges", "method": {"name": "r²SCAN, with Bader's analysis of the density", "program": "our DFT code", "known_error": "In our tests on over 100 crystals, our DFT code's and VASP's mean charges of an element differed by 0.01 e in the median, and by about 0.3 e at most, in perchlorates, where our DFT code's match a calculation with all the electrons."}, "notes": ["Sites are numbered by element in the order of the structure's list, and are given only where an element's atoms differ by 0.05 e or more.", "A Bader charge is not an oxidation state: in a salt it's usually smaller, and in an alloy it also counts how the atoms share the space.", "Our own script averages the atoms' charges, and gives any maximum of the density on a bond between two like atoms of a non-metal or metalloid to those atoms.", "Electrons between the atoms, as in an electride, count as an atom's unless the density has a maximum there."], "values": {"mean_charges_e": {"Ag": -0.34, "Al": 1.03}, "charges_of_unlike_sites_e": {"Ag1": -0.39, "Ag2": -0.32}, "mean_basin_volumes_Å3": {"Ag": 18.4, "Al": 11.6}}, "structure": {"cell": {"a": 2.983, "b": 9.286, "c": 4.818}, "sites": [["Ag", "2a", 0, 0, 0], ["Ag", "4d", 0, 0.2389, 0.3881], ["Al", "2b", 0, 0.5, 0.0102]], "relaxed_in": "r²SCAN", "starting_structure": "a calculated one from the Alexandria database"}, "ground_state": {"method": "r²SCAN", "program": "our DFT code", "energy_above_hull_meV_per_atom": 25, "magnetic_order": "none"}, "notes_on_the_results": {"notes": ["The remaining notes are on the crystal's structure and ground state.", "The crystal lies 25 meV per atom above another structure of this formula, one from the Materials Project in space group R3."]}, "run_times": {"this_property": ["Our DFT code, r²SCAN single point with Bader charges (4 atoms, 3,456 k-points): 58 s on 4 vCPUs (Intel Xeon)."]}}